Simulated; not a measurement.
{"formula": "In2TeS2", "space_group": "I4_1md", "property": "surface energy and band edges", "of": {"face": "(1 0 1)", "terminations": ["Te, with S at 0.91 Å beneath it as cut", "In, with 3 S at 1.58 Å beneath it as cut"]}, "method": {"name": "r²SCAN+rVV10 on a slab", "program": "dft"}, "notes": ["The cut breaks 2.0 In–S (2.47 Å) and 2.0 In–Te (2.73 Å) bonds per nm², for the two new faces together.", "The slab's two sides differ, so its energy and stress are their means, and any pair of numbers is in the order of the terminations.", "The slab is bare and stoichiometric. A learned potential (PET-OMat) chose its cut.", "The values leave out spin–orbit coupling.", "The remaining notes are on the crystal's structure and ground state.", "The gap in r²SCAN+rVV10 is typically 20 to 30% too narrow, by our tests."], "caution": "Some of these results are doubtful; see the notes after them.", "values": {"mean_surface_energy_J_per_m2": null, "ionisation_energy_eV": null, "electron_affinity_eV": null}, "structure": {"cell": {"a": 7.53, "c": 10.926}, "sites": [["In", "8b", 0, 0.2286, 0], ["Te", "4a", 0, 0, 0.5843], ["S", "8b", 0, 0.2555, 0.2255]], "relaxed_in": "r²SCAN+rVV10", "starting_structure": "a calculated one, made by putting other elements into a structure from the Materials Project or the Crystallography Open Database and relaxing it with the learned potential PET-OMat", "slab": {"atoms": 40, "thickness_A": 24.8, "surface_cell": {"a": 7.53, "b": 7.63, "gamma": 119.6}}}, "ground_state": {"method": "r²SCAN+rVV10", "program": "dft", "energy_above_hull_meV_per_atom": 35, "magnetic_order": "none"}, "notes_on_the_results": {"notes": ["As cut, the slab has an electric field inside, from a polar cut or from charge that passes between its sides, and it wasn't relaxed. Another termination of this face needn't have one. Such a field tilts a slab's levels, and makes its energy depend on its thickness. So its figures are unreliable, and none is given as a value."], "on_the_method": {"known_error": "None applies, since it gives no value."}}, "run_times": {"this_property": ["The learned potential PET-OMat, first guess at the structure, which DFT may not use (10 atoms): 7 s on 4 vCPUs (AMD EPYC).", "The learned potential PET-OMat, screening and relaxations of candidate slabs, 3 runs (at most 128 atoms): from 87 s (1 face) to 5.2 min (12 faces) on 16 vCPUs, summing to 8.1 min.", "r²SCAN+rVV10 single point, 21 runs: from 13 s (20 atoms, 30 k-points) to 7.9 min (80 atoms, 40 k-points, cell with vacuum) on 16 vCPUs, summing to 48 min.", "r²SCAN+rVV10 single point, 5 runs: from 9 s (10 atoms, 45 k-points) to 26 s (30 atoms, 4 k-points, cell with vacuum) on 4 vCPUs (AMD EPYC), summing to 78 s.", "r²SCAN+rVV10 relaxation in a fixed cell, 8 runs (cell with vacuum): from 43 s (30 atoms, 9 k-points, 7 steps) to 7.5 min (80 atoms, 15 k-points, 10 steps) on 16 vCPUs (AMD EPYC), summing to 26 min.", "r²SCAN+rVV10 single point with band energies, 2 runs (cell with vacuum): 59 s (40 atoms, 9 k-points, bands at 20 k-points) and 10 min (80 atoms, 40 k-points, bands at 17 k-points) on 16 vCPUs (AMD EPYC).", "r²SCAN+rVV10 single point with band energies (10 atoms, 3×3×3 k-mesh, bands at 1 k-point): 6 s on 4 vCPUs (AMD EPYC).", "HSE06 single point with band energies (10 atoms, 3×3×3 k-mesh, bands at 1 k-point): 22 s on 16 vCPUs (AMD EPYC).", "HSE06 single point, 2 runs (60 atoms, 6 k-points, cell with vacuum): 66 to 92 min each on 32 vCPUs (AMD EPYC).", "HSE06 single point (30 atoms, 4 k-points, cell with vacuum): 13 min on 16 vCPUs (Intel Xeon).", "Together these used 113 vCPU-hours.", "These runs were for 5 cuts of its faces together."]}}